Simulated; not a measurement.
{"formula": "Rb2LiUTe4", "space_group": "P2/m", "property": "Bader charges", "method": {"name": "r²SCAN+rVV10, with Bader's analysis of the density", "program": "our DFT code", "known_error": "In our tests on over 100 crystals, our DFT code's and VASP's mean charges of an element differed by 0.01 e in the median, and by about 0.3 e at most, in perchlorates, where our DFT code's match a calculation with all the electrons."}, "notes": ["A Bader charge is not an oxidation state: in a salt it's usually smaller, and in an alloy it also counts how the atoms share the space.", "Our own script averages the atoms' charges, and gives any maximum of the density on a bond between two like atoms of a non-metal or metalloid to those atoms.", "The values leave out spin–orbit coupling.", "The remaining notes are on the crystal's structure and ground state.", "A partly filled 5f shell has several states in r²SCAN, and a calculation can end in one that is up to 0.1 eV per atom above the lowest, with another gap and another ranking of the magnetic orders.", "The ground state's moments on uranium are the spins alone, without the orbital moments that spin–orbit coupling brings. The real moments on uranium, and their order, may be quite different, or they may vanish.", "r²SCAN+rVV10 can choose the wrong magnetic order, or give one to a crystal that really has none."], "caution": "The crystal's structure or ground state is in some doubt; see the notes after the results.", "structure": {"cell": {"a": 7.592, "b": 4.564, "c": 8.712, "beta": 107.35}, "sites": [["Rb", "1a", 0, 0, 0], ["Rb", "1e", 0.5, 0.5, 0], ["Li", "1f", 0, 0.5, 0.5], ["U", "1g", 0.5, 0, 0.5], ["Te", "2m", 0.2448, 0, 0.6937], ["Te", "2n", 0.2717, 0.5, 0.3051]], "relaxed_in": "r²SCAN+rVV10", "starting_structure": "a calculated one from the Alexandria database"}, "values": {"mean_charges_e": {"Rb": 0.77, "Li": 0.91, "U": 1.78, "Te": -1.06}, "mean_basin_volumes_Å3": {"Rb": 29.9, "Li": 4.4, "U": 22.3, "Te": 50.4}}, "ground_state": {"method": "r²SCAN+rVV10", "program": "our DFT code", "energy_above_hull_meV_per_atom": 90, "magnetic_order": "antiferromagnetic"}, "notes_on_the_results": {"notes": ["The remaining notes are on the crystal's structure and ground state.", "In r²SCAN+rVV10, a gap as narrow as this crystal's is often half the real one, or less."]}, "run_times": {"this_property": ["Our DFT code, r²SCAN+rVV10 single point with Bader charges (16 atoms, 72 k-points, spin-polarised): 84 s on 16 vCPUs (Intel Xeon)."]}}